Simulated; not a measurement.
{"formula": "Y4Rh2Ga", "space_group": "R-3m", "property": "Bader charges", "method": {"name": "r²SCAN, with Bader's analysis of the density", "program": "our DFT code", "known_error": "In our tests on over 100 crystals, our DFT code's and VASP's mean charges of an element differed by 0.01 e in the median, and by about 0.3 e at most, in perchlorates, where our DFT code's match a calculation with all the electrons."}, "notes": ["Sites are numbered by element in the order of the structure's list, and are given only where an element's atoms differ by 0.05 e or more.", "A Bader charge is not an oxidation state: in a salt it's usually smaller, and in an alloy it also counts how the atoms share the space.", "Our own script averages the atoms' charges, and gives any maximum of the density on a bond between two like atoms of a non-metal or metalloid to those atoms.", "Electrons between the atoms, as in an electride, count as an atom's unless the density has a maximum there."], "values": {"mean_charges_e": {"Y": 1.51, "Rh": -2.37, "Ga": -1.28}, "charges_of_unlike_sites_e": {"Y1": 1.47, "Y2": 1.54}, "mean_basin_volumes_Å3": {"Y": 17.2, "Rh": 34.7, "Ga": 24.9}}, "structure": {"cell": {"a": 4.882, "c": 23.723}, "sites": [["Y", "6c", 0, 0, 0.1282], ["Y", "6c", 0, 0, 0.3798], ["Rh", "6c", 0, 0, 0.2516], ["Ga", "3a", 0, 0, 0]], "relaxed_in": "r²SCAN", "starting_structure": "a calculated one from the Alexandria database"}, "ground_state": {"method": "r²SCAN", "program": "our DFT code", "energy_above_hull_meV_per_atom": 85, "magnetic_order": "none"}, "run_times": {"this_property": ["Our DFT code, r²SCAN single point with Bader charges (7 atoms, 500 k-points): 23 s on 4 vCPUs (Intel Xeon)."]}}